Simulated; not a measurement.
{"formula": "Y2ZrRhPt2Zn3", "space_group": "Amm2", "property": "electric field gradients and quadrupole couplings", "method": {"name": "r²SCAN", "program": "dft", "known_error": "These runs use's own PAW data, which differ from the ground state's."}, "notes": ["The gradients are for atoms at rest. Vzz is the tensor's principal value of largest size. A coupling is the size of eQVzz/h, for the isotope's tabulated quadrupole moment Q (Stone, IAEA, INDC(NDS)-0833, 2021). A site's number counts its element's sites in the structure's order.", "Spin–orbit coupling is left out, which can move the gradients at and beside Pt. In our tests it moved some heavy elements' by next to nothing, and Bi's in Bi₂Se₃ by over half.", "We haven't compared a gradient at Pt with measurement, so the known error doesn't cover it."], "caution": "Some of these results are doubtful; see the notes after them.", "structure": {"cell": {"a": 3.839, "b": 12.191, "c": 7.176}, "sites": [["Y", "4d", 0, 0.2076, 0], ["Zr", "2a", 0, 0, 0.4216], ["Rh", "2a", 0, 0, 0.7858], ["Pt", "4e", 0.5, 0.1515, 0.302], ["Zn", "2b", 0.5, 0, 0.036], ["Zn", "4e", 0.5, 0.1271, 0.6817]], "relaxed_in": "r²SCAN", "starting_structure": "a calculated one from the Open Quantum Materials Database"}, "values": {"sites": {"Y": {"Vzz_1e21_V_per_m2": -1.86, "asymmetry": 0.99}, "Zr": {"Vzz_1e21_V_per_m2": 2.34, "asymmetry": 0.38, "isotope": "91Zr", "quadrupole_coupling_size_MHz": 9.95, "highest_NQR_line_MHz": 2.91}, "Rh": {"Vzz_1e21_V_per_m2": -8.82, "asymmetry": 0.9}, "Pt": {"Vzz_1e21_V_per_m2": 20.6, "asymmetry": 0.95, "Vzz_axis": "along a"}, "Zn1": {"Vzz_1e21_V_per_m2": -3.0, "asymmetry": 0.32, "isotope": "67Zn", "quadrupole_coupling_size_MHz": 8.86, "highest_NQR_line_MHz": 2.61}, "Zn2": {"Vzz_1e21_V_per_m2": 1.74, "asymmetry": 0.44, "isotope": "67Zn", "quadrupole_coupling_size_MHz": 5.14, "highest_NQR_line_MHz": 1.49}}}, "ground_state": {"method": "r²SCAN", "program": "dft", "energy_above_hull_meV_per_atom": 59, "magnetic_order": "none"}, "notes_on_the_results": {"notes": ["By Löwdin's projections in the DFT code, Pt's d orbitals hold 9.08 electrons, and dxy + dx²−y² − (dxz + dyz)/2 − dz² is +0.04, with z along the axis of Vzz. These counts move charge from anions to cations, so they compare only between sites with like neighbours, and to about 0.03 electron. A positive imbalance makes Vzz more positive, but uneven p orbitals, which aren't counted, often outweigh it.", "The gradient at Pt is what is left of large parts that cancel.", "At Y, Zr, Rh, Zn1 and Zn2, a coarser mesh of k-points may change the gradient by up to a quarter, or by 0.04 × 10²¹ V/m² where it is small.", "Where the asymmetry is near 1, Vzz's sign and axis say little."]}, "run_times": {"this_property": ["r²SCAN single point with electric field gradients (9 atoms, 2,592 k-points): 5.4 min on 4 vCPUs (Intel Xeon).", "r²SCAN single point with electric field gradients on a coarser k-mesh as a check (9 atoms, 1,152 k-points): 3.0 min on 4 vCPUs (Intel Xeon).", "r²SCAN single point (9 atoms, 528 k-points): 52 s on 4 vCPUs (AMD EPYC).", "Together these used 37 vCPU-minutes."]}}